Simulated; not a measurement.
{"formula": "La4CuSe3", "space_group": "P2/c", "property": "relaxed structure and formation energy", "method": {"name": "r²SCAN+rVV10", "program": "dft"}, "notes": ["A learned potential took the relaxation's first steps, and DFT finished it. No distortion of lower symmetry was looked for, except any that an order of spins or orbitals brings, so the crystal may be unstable against one.", "The hull is built from a list of measured and predicted phases of these elements, in the same method. Most of those were relaxed by a learned potential and then loosely by DFT, which in a few left the potential's cell as it was.", "In our tests the cohesive energies of 22 transition metals missed by 0.4 eV per atom on average, and a compound carries its elements' errors in proportion.", "The states at the Fermi level are averaged over about 0.1 eV.", "A label such as La1 counts that element's sites, in the structure's order.", "The formation energy is relative to double hcp La, fcc Cu and trigonal Se.", "Our list of phases has no other structure of this formula, so none was compared."], "caution": "Some of these results are doubtful; see the notes after them.", "structure": {"cell": {"a": 7.513, "b": 8.603, "c": 7.385, "beta": 109.45}, "sites": [["La", "4g", 0.2461, 0.1287, -0.0022], ["La", "4g", 0.2465, 0.377, 0.501], ["Cu", "2e", 0, 0.6238, 0.25], ["Se", "2e", 0, 0.1237, 0.25], ["Se", "2f", 0.5, 0.3734, 0.25], ["Se", "2f", 0.5, 0.8792, 0.25]], "relaxed_in": "r²SCAN+rVV10", "before_relaxation": {"source": "a calculated one from the Alexandria database", "space_group": "P2/c", "cell": {"a": 7.528, "b": 8.628, "c": 7.43, "beta": 109.5}, "sites": [["La", "4g", 0.2475, 0.1267, 0], ["La", "4g", 0.2498, 0.3758, 0.5003], ["Cu", "2e", 0, 0.6237, 0.25], ["Se", "2e", 0, 0.1245, 0.25], ["Se", "2f", 0.5, 0.3738, 0.25], ["Se", "2f", 0.5, 0.8781, 0.25]]}}, "values": {"formation_energy_eV_per_atom": -1.693, "energy_above_hull_meV_per_atom": 49, "cohesive_energy_eV_per_atom": 5.34, "band_gap_eV": 0.0, "states_at_fermi_level_per_eV_per_atom": 0.73, "unenhanced_sommerfeld_coefficient_mJ_per_K2_per_mol_of_atoms": 1.72, "density_g_per_cm3": 6.32, "volume_Å3_per_atom": 28.13, "magnetic_order": "ferromagnetic", "kind_of_order_is_decided_in_this_method": false, "net_moment_μB_per_formula_unit": 0.35, "dimensions_of_bonding": 3, "is_polar": false, "nearest_neighbours_Å": {"La–Cu": 3.01, "La–Se": 3.03}, "neighbours": {"La1": "1 Cu at 3.01 Å and 5 Se at 3.03 to 3.06 Å", "La2": "2 Cu at 3.01 Å and 4 Se (2 at 3.05, 1 at 3.07 and 1 at 3.09 Å)", "Cu": "6 La at 3.01 Å [octahedron]", "Se1": "6 La (2 at 3.03, 2 at 3.04 and 2 at 3.05 Å)", "Se2": "6 La (2 at 3.03, 2 at 3.05 and 2 at 3.07 Å)", "Se3": "6 La (2 at 3.05, 2 at 3.06 and 2 at 3.09 Å)"}, "lowest_mixture_of_other_formulas": [{"formula": "LaSe", "space_group": "Fm-3m", "share_of_atoms": 0.75, "formation_energy_eV_per_atom": -2.274, "structure_is_from": "the Materials Project"}, {"formula": "LaCu", "space_group": "Pnma", "share_of_atoms": 0.25, "formation_energy_eV_per_atom": -0.147, "structure_is_from": "the Materials Project"}], "energy_above_that_mixture_meV_per_atom": 49}, "notes_on_the_results": {"notes": ["Through its 5 Se, La1 shares edges with 8 La, and corners with 9 La (La–Se–La 88 to 180°). Through its 4 Se, La2 shares edges with 5 La, and corners with 10 La (La–Se–La 88 to 180°). That count leaves out Cu.", "The relaxed crystal is itself among the listed phases, one from Alexandria.", "The magnetic order is undecided, since no order with opposed spins was tried. DFT often gives a metal weak moments that the real one lacks, so this one's may not be real."], "on_the_method": {"known_error": "On compounds with a large volume per atom in our tests, it missed measured formation enthalpies by 0.06 eV per atom and volumes by 1.7% on average. Its competing phases and elements may have used any of our builds. Put on one zero, their energies agreed within 0.13 meV per atom in nine of ten, but about one magnetic run in fifty ended in another state."}}, "run_times": {"relaxation_and_ground_state": ["The learned potential PET-MAD, first guess at the structure, which DFT may not use (16 atoms): 12 s on 4 vCPUs (AMD EPYC).", "r²SCAN+rVV10 single point, 5 runs (16 atoms): from 6 s (72 k-points, light settings) to 7.2 min (192 k-points, spin-polarised) on 16 vCPUs, summing to 9.3 min.", "r²SCAN+rVV10 relaxation (16 atoms, 90 k-points, spin-polarised, 5 steps): 1.8 min on 16 vCPUs (Intel Xeon).", "r²SCAN+rVV10 single point with band energies (16 atoms, 192 k-points, bands at 174 k-points, spin-polarised): 7.7 min on 16 vCPUs (Intel Xeon).", "Together these used 5.0 vCPU-hours."]}}